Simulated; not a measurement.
{"property": "binding of a point defect to a dislocation", "host": "GaP", "host_structure": "zinc-blende", "dislocation": "perfect screw dislocation", "burgers_vector": "1/2⟨110⟩, 3.86 Å long", "line": "⟨110⟩", "form": "glide set, reconstructed with a double period, which in r²SCAN lies 0.04 eV/Å above the lowest form found", "defect": "Cu in place of Ga", "series": ["Substitutes for Ga, and its vacancy, at the perfect screw dislocation (glide set) in GaP, by defect", "Cu in place of Ga at the dislocations of GaP, by dislocation"], "definition": "The defect's energy in the perfect crystal less that at its best place found at the core, each over the same cell without it, so that a positive value means attraction. The defect is defined by the atoms added and removed, and may take any shape. The main value has the Fermi level at the middle of each method's own gap, and on each side the charge that HSE06 makes stable there, among those found. The cores' own bands keep their filling.", "cell": "A periodic cell of 576 atoms, 15.4 Å long along the line, has two straight dislocations of opposite sign. Each lies 19 Å from the nearest other, and the cell was strained to cancel its mean stress, except along the line. They were begun undissociated, and the cell is too small for widely split partials. One dislocation takes the defect.", "method": "Plane-wave PAW DFT in our DFT code, at 0 K, with no vibrations or spin–orbit coupling. Every run has a cutoff of 330 eV (the middle of its fade, and below the program's default for many elements) and Gaussian smearing of 0.01 eV. r²SCAN relaxed the structures, at its own lattice. The values in HSE06 and a dielectric-dependent r²SCAN hybrid (10.7% exact exchange, which is 1/ε∞ in r²SCAN) are single points on those. Each supercell's energy follows our DFT code's search for lower electronic states, magnetic ones included. The reference is a perfect supercell of 576 atoms with the same length along the line. Forces are under 0.02 eV/Å, at the k-point (¼, ¼, ¼). Charged cells have Kumagai and Oba's correction, with r²SCAN's static permittivity (a mean of 11.4), and the two cells are aligned by the potential at the atoms farthest from the cores. A charge counts only where our own test finds its carriers bound to the defect, and not spread through the cell or along a core. A carrier that only a hybrid's own relaxation would trap is missed.", "search": "At the core the learned potential PET-MAD made 63 relaxations, from unlike sites and from random leaps. At each charge of the main search another learned potential relaxed 43 starts. DFT relaxed 28 structures: the lowest of those and some sites picked for their strain or bonding, and at other charges its own lowest and some with a bond opened. The perfect crystal was searched likewise, with 9 in DFT.", "known_errors": "This kind of calculation missed its small check against measurements. In Si, r²SCAN binds neutral O 44% and neutral B 90% more strongly than measured, and neutral Au 53% more weakly, though measurements average over sites. A weaker check of sites, mostly against images of nitride alloys, passed with 9 of 10: in eight cases in GaN, AlN and diamond (four from one experiment) r²SCAN puts the solute on the observed side of the core, as its size alone would, and in GaN it picks the dislocation that gathers more Al, but not the one that gathers more Mg. Binding energies in other hosts, and the charge levels, are unchecked. In 15 repeats, a cell with 1.8 times the atoms changed r²SCAN's binding by 0.025 eV (3%) on average, and by up to 0.08 eV (20%) for a charged dopant in GaAs. In 5, a longer line changed it by 0.016 eV (1%) on average. In 29 random cases, two searches from different seeds, one twice as wide and neither with exchanges of atoms, gave main values within 0.05 eV in 25. For a vacancy and an interstitial in SiC they differed by 0.6 and 0.7 eV (19 and 66%). In 6 cases the energy at some charge differed by over 0.1 eV, so the other charges and the levels are less sure. On 67 bindings in 14 semiconductors, r²SCAN in VASP differed by 0.024 eV (2%) on average, and at most by 0.18 eV (43%), for Cu in InP. That leaves out five in which VASP ended in another spin state, and those in which it gave no value. In 58 tests of r²SCAN, PBEsol and RPBE on small cells, these settings gave forces within 0.5% of those at 600 eV with the default cores.", "charge": {"at_the_core": 0, "in_the_perfect_crystal": -2}, "binding_energy_eV": {"r²SCAN": 0.43, "HSE06": 0.77, "dielectric-dependent r²SCAN hybrid": 0.62}, "agreement": "All find attraction. They span 0.34 eV, or 56% of their mean size.", "by_charge": {"+3": {"r²SCAN at the core": "not calculated", "r²SCAN in the perfect crystal": "leaves holes in a band"}, "+2": {"r²SCAN at the core": "3 P at 2.20 Å, 0.0 μB, but not stable while the clean core is neutral, so the core itself may hold these carriers", "r²SCAN in the perfect crystal": "4 P at 2.27–2.29 Å, 0.0 μB, and metastable, as freeing carriers to a band gains 0.11 eV"}, "+1": {"r²SCAN at the core": "3 P at 2.18–2.22 Å, 1.0 μB, but not stable while the clean core is neutral, so the core itself may hold these carriers", "r²SCAN in the perfect crystal": "4 P at 2.27–2.29 Å, 1.0 μB"}, "0": {"r²SCAN at the core": "3 P at 2.18–2.20 Å, 0.0 μB", "r²SCAN in the perfect crystal": "4 P at 2.28 Å, 0.0 μB", "binding_eV": {"r²SCAN": 1.45, "HSE06": 1.99}}, "−1": {"r²SCAN at the core": "4 P at 2.30–2.39 Å, 1.0 μB", "r²SCAN in the perfect crystal": "4 P at 2.28 Å, 1.0 μB", "binding_eV": {"r²SCAN": 0.75, "HSE06": 0.88}}, "−2": {"r²SCAN at the core": "3 P at 2.19–2.20 Å, 0.0 μB", "r²SCAN in the perfect crystal": "4 P at 2.26–2.27 Å, 0.0 μB", "binding_eV": {"r²SCAN": 0.49, "HSE06": 0.58}}}, "charge_levels": {"about": "Transitions between the charges that count, in eV above the perfect crystal's valence edge, so with no shallow, hydrogen-like ones. HSE06 has only the charges that r²SCAN makes stable, or nearly so, in or near its gap, at the core or in the crystal. The core's are given only within the window in which the clean core stays neutral, as judged by the clean array's bands and by opening a bond to trap two carriers. Here it's narrowed by a deeper trap, which separate runs found by relaxing a guest's charged form without the guest.", "r²SCAN": {"crystal's_gap": 1.85, "in_the_perfect_crystal": {"+1/0": 0.02, "0/−1": 0.19, "−1/−2": 0.63}, "window": [0.16, 1.29], "at_the_core": {"0/−2": 0.89}, "binding_eV_with_the_Fermi_level_at_the_window's_ends": [1.45, 0.49]}, "HSE06": {"crystal's_gap": 2.23, "in_the_perfect_crystal": {"0/−1": 0.22, "−1/−2": 0.8}, "window": [0.4, 1.68], "at_the_core": {"0/−2": 1.21}, "binding_eV_with_the_Fermi_level_at_the_window's_ends": [1.81, 0.58]}}, "by_place": {"about": "r²SCAN's binding at each unlike place that it relaxed, with the charge 0 there and in the perfect crystal.", "columns": ["x from the core's middle (Å)", "y", "the clean site's volume (% over the crystal's)", "nearest atoms", "binding (eV)"], "rows": [[-1.3, 0.8, 8.1, "3 P at 2.18–2.20 Å", 1.45], [-1.2, 0.9, 8.3, "3 P at 2.18–2.20 Å", 1.44], [2.6, 0.5, 6.1, "4 P at 2.30–2.40 Å", 0.92], [0.4, -2.5, 6.3, "4 P at 2.30–2.37 Å", 0.9], [-1.3, 0.9, 8.1, "3 P at 2.18–2.21 Å", 0.68], [-4.3, 0.6, -3.0, "4 P at 2.25–2.32 Å", 0.37], [9.4, -8.9, 0.2, "4 P at 2.28 Å", 0.08, "between the dislocations"]]}, "structures_in_r²SCAN": {"about": "Of the main states. Atoms are given in Å from the guest, with z along the line, and at the core y normal to {111}. The crystal's nearest neighbours are 2.36 Å apart. A Löwdin charge depends on its basis, and suits only a comparison of the two places.", "clean_core": {"period_ang": 7.71, "in_7.71_ang_of_line": {"rings_of_3_4_5_or_7_atoms": {"5": 4, "7": 8}, "atoms_without_their_four_usual_neighbours": {"Ga bonded to 1 Ga and 3 P": 2, "P bonded to 3 Ga and 1 P": 2}}, "shortest_and_longest_bonds_ang": {"Ga–P": [2.3, 2.52], "P–P": [2.3, 2.3], "Ga–Ga": [2.62, 2.62]}, "least_and_greatest_bond_angle_deg": [91, 127]}, "at_the_core": {"ang_from_the_core's_middle": 1.5, "clean_site's_Voronoi_volume_percent_over_the_crystal's": 8.1, "clean_site's_neighbours": {"Ga": 1, "P": 3}, "electron's_potential_energy_at_the_clean_site_over_the_far_atoms'_eV": 0.26, "nearest_atoms": "3 P at 2.18–2.20 Å", "ang_off_its_site": 0.89, "host_atoms_that_moved_over_0.3_bonds": 1, "Lowdin_charge_e": 0.71, "moment_added_to_the_cell_muB": 0.0, "atoms": ["Cu 0.00 0.00 0.00", "P -1.80 -1.01 0.71", "P 1.70 -1.21 -0.67", "P 0.31 2.17 -0.18", "Ga -2.87 -0.20 -1.32", "Ga -0.84 2.94 1.75", "P 1.86 -1.25 -2.93", "Ga -0.83 2.99 -2.00", "Ga 3.75 -0.36 0.39", "Ga 2.51 2.88 -0.63", "P -1.81 -0.97 -3.28", "Ga 1.66 -3.51 -0.24", "Ga -1.73 -3.33 1.11", "Ga -3.06 -0.20 2.44", "P -3.03 2.15 -1.71", "Ga 0.24 -0.10 -4.20"]}, "in_the_perfect_crystal": {"nearest_atoms": "4 P at 2.26–2.27 Å", "ang_off_its_site": 0.0, "host_atoms_that_moved_over_0.3_bonds": 0, "Lowdin_charge_e": 0.78, "moment_added_to_the_cell_muB": 0.0, "charge_correction_eV": 0.27, "atoms": ["Cu 0.00 0.00 0.00", "P 1.07 -0.76 -1.85", "P -2.14 -0.76 0.00", "P 0.00 2.27 0.00", "P 1.07 -0.76 1.85", "Ga -3.31 -0.03 -1.87", "Ga -1.07 3.13 -1.87", "Ga 2.16 3.13 0.00", "Ga -2.23 -3.07 0.00", "Ga -3.31 -0.03 1.87", "Ga -1.07 3.13 1.87", "Ga 0.04 -0.03 -3.80", "Ga 1.12 -3.07 -1.93", "Ga 3.27 -0.03 -1.93", "Ga 1.12 -3.07 1.94", "Ga 3.27 -0.03 1.94", "Ga 0.04 -0.03 3.80"]}}, "run_times": ["r²SCAN relaxation of the host alone in the dipole's cell, with a search for lower electronic states, in our DFT code (576 atoms): 46 s on one H200.", "a search of a defect's sites and shapes, with the learned potential PET-MAD, 2 runs (576 atoms): 205 to 277 s each on 16 vCPUs (AMD EPYC, AMD EPYC 9755).", "r²SCAN relaxation of the defect in the dipole's cell, with a search for lower electronic states, in our DFT code, 28 runs (576 atoms): 63 to 207 s each on one H100.", "relaxations with a learned potential, and not DFT, 11 runs (576 atoms): 2 to 9 s each on one shared H100.", "r²SCAN relaxation of the host after the guest has left, in the dipole's cell, with a search for lower electronic states, in our DFT code, 5 runs (576 atoms): 48 to 71 s each on one H100.", "HSE06 single point of the defect in the dipole's cell, with a search for lower electronic states, in our DFT code, 5 runs (576 atoms): 111 to 156 s each on one H100.", "HSE06 single point of the host alone in the dipole's cell, with a search for lower electronic states, in our DFT code (576 atoms): 79 s on one H200.", "r²SCAN relaxation of carriers that the clean core traps, in the dipole's cell, with a search for lower electronic states, in our DFT code, 4 runs (576 atoms): 43 to 82 s each on one H200.", "HSE06 single point of carriers that the clean core traps, in the dipole's cell, with a search for lower electronic states, in our DFT code (576 atoms): 101 s on one H100.", "HSE06 single point of carriers that the clean core traps, in the dipole's cell, with a search for lower electronic states, in our DFT code, 2 runs (576 atoms): 78 to 92 s each on one H200.", "dielectric-dependent r²SCAN hybrid single point of the defect in the dipole's cell, with a search for lower electronic states, in our DFT code (576 atoms): 138 s on one H100.", "dielectric-dependent r²SCAN hybrid single point of the host alone in the dipole's cell, with a search for lower electronic states, in our DFT code (576 atoms): 114 s on one H200.", "r²SCAN relaxation of the host alone in the perfect supercell, with a search for lower electronic states, in our DFT code (576 atoms): 35 s on one H200.", "r²SCAN relaxation of the defect in the perfect supercell, with a search for lower electronic states, in our DFT code, 9 runs (576 atoms): 60 to 188 s each on one H100.", "HSE06 single point of the defect in the perfect supercell, with a search for lower electronic states, in our DFT code, 5 runs (576 atoms): 116 to 521 s each on one H100.", "HSE06 single point of the host alone in the perfect supercell, with a search for lower electronic states, in our DFT code (576 atoms): 79 s on one H200.", "dielectric-dependent r²SCAN hybrid single point of the defect in the perfect supercell, with a search for lower electronic states, in our DFT code (576 atoms): 136 s on one H100.", "dielectric-dependent r²SCAN hybrid single point of the host alone in the perfect supercell, with a search for lower electronic states, in our DFT code (576 atoms): 112 s on one H200."]}